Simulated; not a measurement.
{"formula": "K6InSn2", "space_group": "R-3m", "property": "Bader charges", "method": {"name": "r²SCAN, with Bader's analysis of the density", "program": "our DFT code", "known_error": "In our tests on over 100 crystals, our DFT code's and VASP's mean charges of an element differed by 0.01 e in the median, and by about 0.3 e at most, in perchlorates, where our DFT code's match a calculation with all the electrons."}, "notes": ["Sites are numbered by element in the order of the structure's list, and are given only where an element's atoms differ by 0.05 e or more.", "A Bader charge is not an oxidation state: in a salt it's usually smaller, and in an alloy it also counts how the atoms share the space.", "Our own script averages the atoms' charges, and gives any maximum of the density on a bond between two like atoms of a non-metal or metalloid to those atoms.", "Electrons between the atoms, as in an electride, count as an atom's unless the density has a maximum there.", "The values leave out spin–orbit coupling."], "values": {"mean_charges_e": {"K": 0.68, "In": -0.75, "Sn": -1.65}, "charges_of_unlike_sites_e": {"K1": 0.65, "K2": 0.7, "K3": 0.67}, "mean_basin_volumes_Å3": {"K": 29.2, "In": 55.1, "Sn": 78.6}}, "structure": {"cell": {"a": 6.304, "c": 33.792}, "sites": [["K", "6c", 0, 0, 0.1895], ["K", "6c", 0, 0, 0.3002], ["K", "6c", 0, 0, 0.4216], ["In", "3a", 0, 0, 0], ["Sn", "6c", 0, 0, 0.0825]], "relaxed_in": "r²SCAN", "starting_structure": "a calculated one from the Alexandria database"}, "ground_state": {"method": "r²SCAN", "program": "our DFT code", "energy_above_hull_meV_per_atom": 0, "magnetic_order": "none"}, "run_times": {"this_property": ["Our DFT code, r²SCAN single point with Bader charges (9 atoms, 256 k-points): 31 s on 4 vCPUs (Intel Xeon)."]}}